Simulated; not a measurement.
{"formula": "MnTiO3", "space_group": "R-3", "property": "the electronic and static permittivities, Born charges and optical vibrations at Γ", "method": {"name": "the dielectric response, starting from the crystal as relaxed in r²SCAN+rVV10", "program": "our DFT code", "run_in": "PBEsol+U", "as_run": ["Perturbation theory here doesn't take r²SCAN+rVV10 with spin, so the crystal was relaxed again in PBEsol+U, with a U of 3.9 eV on Mn. Its cell is then 1.8% larger, and its gap on the k-mesh is 2.59 eV."], "in_general": "Perturbation theory gives the electronic permittivity and Born charges, without dispersion corrections. Where it can't take the ground state's functional, the crystal is relaxed in another. Harmonic vibrations give the ions' part. Against measurements, r²SCAN's electronic permittivity was typically 5% off (HSE06's 2%), at worst 31% high or 66% low, and the top frequency 3%. Across 120 crystals, r²SCAN's static permittivity was typically 4% off below 20, and 21% above. Our DFT code gives the electrons' response and force constants. A repeat uses VASP. Our own scripts take slopes where VASP gives only forces or Berry phases, impose symmetry and sum rules, find the modes, and apply Gonze and Lee's formulas.", "caveats": ["In our tests on other crystals, without a U, PBEsol's electronic permittivity was typically 10% above measurement, and more at narrow gaps."]}, "notes": ["Our DFT code calculated the response to a field and the vibrations at Γ by perturbation theory in PBEsol+U, for the relaxed crystal, in its magnetic order."], "values": {"electronic_permittivity": 5.94, "static_permittivity": 23.2, "refractive_index": 2.437, "birefringence": 0.207, "lowest_optical_vibration_at_Γ_in_cm⁻¹": 160, "highest_vibration_at_Γ_without_the_longitudinal_shift_in_cm⁻¹": 669, "highest_vibration_at_Γ_with_the_longitudinal_shift_in_cm⁻¹": 730}, "structure": {"cell": {"a": 5.106, "c": 14.146}, "sites": [["Mn", "6c", 0, 0, 0.1419], ["Ti", "6c", 0, 0, 0.3532], ["O", "18f", 0.0155, 0.3745, 0.9218]], "relaxed_in": "r²SCAN+rVV10", "starting_structure": "a measured one from the Crystallography Open Database"}, "notes_on_the_results": {"notes": ["Perturbation theory here doesn't take r²SCAN+rVV10 with spin, so the crystal was relaxed again in PBEsol+U, with a U of 3.9 eV on Mn. Its cell is then 1.8% larger, and its gap on the k-mesh is 2.59 eV. In our tests on other crystals, without a U, PBEsol's electronic permittivity was typically 10% above measurement, and more at narrow gaps.", "Electronic permittivity ε∞, with the ions held: 6.27 in the plane of a and b and 5.28 along c, with a mean of 5.94. Well below the gap and above the vibrations, the mean gives a refractive index of 2.437, and the birefringence is 0.207, with the lower index for a field along c.", "Born charges in e, as means over directions: Mn +2.67, Ti +4.98 (principal values +3.40, +5.76 and +5.76), O −2.55 (principal values −3.84, −2.44 and −1.36).", "Static permittivity, with the ions free and the cell held: 26.1 in the plane of a and b and 17.3 along c, with a mean of 23.2. Of the 17.2 that the ions add to the mean, 6.75 comes from the vibration at 276 cm⁻¹ (kinetic energy 72% O and 23% Ti), 3.01 from that at 215 cm⁻¹ (54% Mn and 42% O) and 2.34 from that at 394 cm⁻¹ (92% O). The lowest vibration that adds 0.1 or more is at 203 cm⁻¹ (57% Mn, 24% Ti and 19% O), and adds 2.01. The polar vibrations' mean frequency, weighted by what each adds and taken over inverse squares, is 274 cm⁻¹.", "Optical vibrations at Γ, without the longitudinal shift, run from 160 to 669 cm⁻¹, and number 27. The lowest one's kinetic energy is 89% Mn, and the highest one's 99% O. With the field that a long polar wave brings, the highest frequency in any direction is 730 cm⁻¹, and that vibration's kinetic energy is 69% O and 29% Ti."]}, "run_times": {"this_calculation": ["Our DFT code, PBEsol+U single point, 2 runs (10 atoms, spin-polarised): 15 s (98 k-points) and 25 s (432 k-points) on 4 vCPUs.", "Our DFT code, PBEsol+U relaxation (10 atoms, 98 k-points, spin-polarised, 6 steps): 24 s on 4 vCPUs (AMD EPYC).", "Our DFT code, PBEsol+U single point with band energies (10 atoms, 432 k-points, bands at 92 k-points, spin-polarised): 17 s on 16 vCPUs (AMD EPYC).", "Our DFT code, PBEsol+U single point with band energies, 2 runs (10 atoms, 432 k-points, spin-polarised): 27 s (bands at 37 k-points) and 75 s (bands at 52 k-points) on 4 vCPUs.", "Our DFT code, PBEsol+U DFPT Γ-point phonons, permittivity and Born charges with their ground state (10 atoms, 162 k-points, spin-polarised): 3.3 min on 16 vCPUs (AMD EPYC).", "Together these used 68 vCPU-minutes."]}}